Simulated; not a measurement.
{"material": "amorphous Si₀.₇Zr₀.₃O₂ on monolayer MoS₂", "family": "amorphous insulators on monolayer channels", "design": {"channel": "MoS2", "host": "Si", "guest": "Zr", "share": 0.3, "nitrogen": 0}, "what": "one cell of amorphous Si₀.₇Zr₀.₃O₂", "formula": "Zr11O74Si26", "method": "Quenched from the melt with the learned potential PET-MAD, which also gave the vibrations, and relaxed with its cell in r²SCAN (our DFT code). The gap with vibrations is from one snapshot, so its difference from the gap at rest is noisy. A gap is at Γ. It passes over one filled level for every 20 anions, and up to as many empty ones that are spread over fewer than ten atoms. The optical permittivity is from r²SCAN in VASP.", "check_against_measurements": {"summary": "This method failed its check, against 20 barriers for holes by photoemission on MoS₂ and WS₂ of one or more layers. A change of insulator was 1.31 eV off (root mean square), where 0.5 was allowed and predicting no change gives 1.28. The values were 1.0 eV off, and the worst, one each of TiO₂ and ZnO, 2.5 eV. Three changes of channel on silica were 0.95 eV off, against 0.57. Six conduction edges by internal photoemission were from 0.4 eV too low to 1.4 eV too high. These figures are from before hydrogen was tethered to the anions in the melt. The channel's gap, which the barrier for electrons subtracts, is unchecked, as are the density, the permittivity and the bonds.", "properties": {}}, "caveats": ["By our own rule, a cell is partly crystallised if its cations' strongest Bragg peak is over half a perfect crystal's. Glassy ones have 0.15 to 0.4 of it, and some lie between.", "The hybrid's gaps of these glasses can miss those of real films by about 2 eV either way. Silica's is 9.9 eV against a measured 8.9 (Afanas'ev and Stesmans, 2000)."], "quench_ps": 13.8, "partly_crystallised": false, "density_g_cm3": 2.992, "optical_permittivity_zz": 2.663, "gap_ev": {"r2scan": 5.127, "hse06": 6.327, "dielectric_dependent_pbe0": 8.408, "dielectric_dependent_pbe0_with_vibrations": 8.42}, "cations": {"Si": {"anions_around": 4.0, "median_bond_angstrom": 1.625}, "Zr": {"anions_around": 5.545, "median_bond_angstrom": 2.08}}, "largest_force_left_ev_angstrom": 0.044, "structure_from_learned_potential": {"lattice_angstrom": [[11.749, 0.0, 0.0], [0.0, 11.749, 0.0], [0.0, 0.0, 11.749]], "sites_fractional": [["Si", 0.1396, 0.3535, 0.2882], ["O", 0.8676, 0.818, 0.7228], ["Zr", 0.2725, 0.6887, 0.1352], ["O", 0.7409, 0.0756, 0.7099], ["O", 0.085, 0.2947, 0.1759], ["Si", 0.4833, 0.889, 0.6997], ["Si", 0.7429, 0.3397, 0.212], ["O", 0.039, 0.1868, 0.9943], ["O", 0.6695, 0.2451, 0.2786], ["O", 0.8953, 0.8911, 0.3138], ["O", 0.4334, 0.3363, 0.6689], ["Si", 0.3811, 0.3589, 0.2682], ["Zr", 0.2509, 0.3188, 0.7238], ["O", 0.6751, 0.9055, 0.4869], ["O", 0.1304, 0.3969, 0.9824], ["O", 0.1369, 0.1805, 0.7474], ["O", 0.4584, 0.9686, 0.5875], ["O", 0.8679, 0.5674, 0.124], ["O", 0.4037, 0.3605, 0.4027], ["Si", 0.5085, 0.5685, 0.2324], ["O", 0.3, 0.8511, 0.1221], ["O", 0.34, 0.4043, 0.8571], ["Si", 0.2667, 0.9786, 0.0892], ["Si", 0.7104, 0.5393, 0.3795], ["O", 0.6588, 0.2651, 0.7942], ["O", 0.1177, 0.72, 0.0481], ["O", 0.852, 0.2777, 0.1592], ["O", 0.8962, 0.9699, 0.5243], ["O", 0.2148, 0.9736, 0.6647], ["O", 0.4798, 0.9022, 0.3754], ["Si", 0.8042, 0.9072, 0.212], ["Zr", 0.4969, 0.4072, 0.5295], ["O", 0.3571, 0.1856, 0.7965], ["O", 0.4799, 0.2312, 0.9951], ["O", 0.1028, 0.5979, 0.8651], ["Si", 0.0529, 0.7111, 0.9314], ["Si", 0.6074, 0.9559, 0.3799], ["O", 0.2568, 0.6246, 0.6679], ["Zr", 0.8125, 0.6379, 0.6346], ["O", 0.8155, 0.783, 0.1492], ["O", 0.6771, 0.3886, 0.1], ["O", 0.7294, 0.5404, 0.5166], ["Zr", 0.8864, 0.1506, 0.0578], ["Si", 0.6713, 0.2024, 0.4107], ["O", 0.4657, 0.4413, 0.1991], ["O", 0.9307, 0.4654, 0.9243], ["Si", 0.0067, 0.1431, 0.7105], ["Si", 0.0645, 0.4663, 0.8856], ["Si", 0.8511, 0.6689, 0.2166], ["Zr", 0.1628, 0.0835, 0.3457], ["O", 0.6779, 0.9311, 0.2628], ["Si", 0.9967, 0.8688, 0.7359], ["O", 0.6176, 0.8629, 0.7168], ["O", 0.7562, 0.6511, 0.314], ["Zr", 0.4952, 0.2888, 0.8389], ["Si", 0.7683, 0.1781, 0.798], ["Si", 0.1302, 0.2746, 0.0473], ["O", 0.385, 0.0521, 0.0876], ["Si", 0.3872, 0.9394, 0.4713], ["O", 0.9916, 0.1013, 0.3591], ["O", 0.7808, 0.1429, 0.9309], ["O", 0.1834, 0.034, 0.1868], ["O", 0.4229, 0.77, 0.6748], ["O", 0.3351, 0.5799, 0.0146], ["O", 0.5969, 0.5938, 0.1262], ["O", 0.0627, 0.8183, 0.8447], ["O", 0.9679, 0.6748, 0.2963], ["O", 0.5728, 0.5424, 0.357], ["O", 0.1704, 0.252, 0.3733], ["O", 0.6264, 0.3027, 0.4928], ["O", 0.0695, 0.8209, 0.6207], ["O", 0.0597, 0.4578, 0.3356], ["O", 0.0809, 0.6366, 0.4723], ["Zr", 0.2759, 0.0359, 0.811], ["O", 0.1115, 0.9305, 0.4475], ["O", 0.2131, 0.4041, 0.5826], ["Zr", 0.9695, 0.8221, 0.4397], ["O", 0.3082, 0.043, 0.4282], ["O", 0.9919, 0.007, 0.7465], ["O", 0.1822, 0.6403, 0.2688], ["O", 0.9495, 0.5637, 0.659], ["O", 0.8465, 0.0059, 0.1293], ["O", 0.429, 0.6033, 0.8104], ["O", 0.1025, 0.4151, 0.7631], ["O", 0.901, 0.2164, 0.7648], ["O", 0.2952, 0.8367, 0.5053], ["O", 0.5908, 0.0913, 0.4045], ["O", 0.8433, 0.7445, 0.5198], ["O", 0.4657, 0.5645, 0.5907], ["Si", 0.3945, 0.6386, 0.6811], ["Si", 0.1818, 0.8909, 0.5623], ["O", 0.2153, 0.9897, 0.9604], ["O", 0.2564, 0.412, 0.2436], ["O", 0.9956, 0.1583, 0.5738], ["O", 0.525, 0.4602, 0.946], ["Si", 0.3968, 0.5193, 0.9123], ["O", 0.9147, 0.6858, 0.9402], ["Si", 0.0783, 0.5952, 0.3397], ["Si", 0.9186, 0.1, 0.4731], ["Zr", 0.1235, 0.5408, 0.6202], ["Si", 0.8602, 0.5679, 0.9852], ["O", 0.4134, 0.6619, 0.2361], ["O", 0.7277, 0.5515, 0.949], ["O", 0.4204, 0.9507, 0.8056], ["O", 0.7694, 0.4351, 0.3098], ["Si", 0.6297, 0.4979, 0.0329], ["O", 0.2595, 0.2304, 0.0371], ["O", 0.3965, 0.2341, 0.213], ["Zr", 0.7511, 0.9285, 0.6331], ["Si", 0.3842, 0.1886, 0.0835], ["O", 0.7973, 0.1626, 0.4543]]}, "structure_after_r2scan": {"lattice_angstrom": [[11.556, 0.641, -0.018], [0.641, 11.95, -0.202], [-0.018, -0.202, 11.765]], "sites_fractional": [["Si", 0.1334, 0.3629, 0.2543], ["O", 0.8732, 0.8413, 0.7178], ["Zr", 0.2616, 0.6903, 0.1389], ["O", 0.7371, 0.075, 0.7194], ["O", 0.0727, 0.3457, 0.1312], ["Si", 0.5034, 0.8618, 0.6858], ["Si", 0.7515, 0.342, 0.2257], ["O", 0.0451, 0.1742, 0.996], ["O", 0.6654, 0.2694, 0.2917], ["O", 0.8963, 0.9023, 0.3125], ["O", 0.4218, 0.2839, 0.6829], ["Si", 0.3828, 0.3565, 0.2649], ["Zr", 0.2442, 0.3082, 0.7425], ["O", 0.6794, 0.9373, 0.468], ["O", 0.1409, 0.3528, 0.9187], ["O", 0.1387, 0.1748, 0.7446], ["O", 0.4708, 0.9455, 0.5803], ["O", 0.8738, 0.5746, 0.1269], ["O", 0.3804, 0.3591, 0.4003], ["Si", 0.5003, 0.5642, 0.2445], ["O", 0.3072, 0.8407, 0.1123], ["O", 0.3503, 0.4079, 0.8572], ["Si", 0.2775, 0.9707, 0.0869], ["Si", 0.7102, 0.5512, 0.3835], ["O", 0.6571, 0.271, 0.8038], ["O", 0.1068, 0.72, 0.0451], ["O", 0.8603, 0.2564, 0.1816], ["O", 0.899, 0.9797, 0.5263], ["O", 0.2285, 0.9641, 0.6616], ["O", 0.4834, 0.9243, 0.3593], ["Si", 0.8078, 0.9162, 0.2062], ["Zr", 0.4423, 0.3836, 0.5526], ["O", 0.3473, 0.1768, 0.827], ["O", 0.4882, 0.209, 0.0015], ["O", 0.1047, 0.5798, 0.8679], ["Si", 0.0457, 0.7018, 0.9272], ["Si", 0.603, 0.9852, 0.3637], ["O", 0.2511, 0.644, 0.6759], ["Zr", 0.8023, 0.6759, 0.6332], ["O", 0.8077, 0.7879, 0.1552], ["O", 0.6969, 0.3906, 0.1061], ["O", 0.7437, 0.57, 0.516], ["Zr", 0.8951, 0.1393, 0.0628], ["Si", 0.6558, 0.2187, 0.4171], ["O", 0.4709, 0.4367, 0.2134], ["O", 0.9331, 0.463, 0.9294], ["Si", 0.0106, 0.1373, 0.712], ["Si", 0.0557, 0.4569, 0.8649], ["Si", 0.8415, 0.6744, 0.2222], ["Zr", 0.1571, 0.0835, 0.3412], ["O", 0.6776, 0.9655, 0.2464], ["Si", 0.0054, 0.8705, 0.7333], ["O", 0.6458, 0.8236, 0.6816], ["O", 0.7403, 0.6565, 0.3092], ["Zr", 0.4924, 0.2766, 0.8519], ["Si", 0.7691, 0.1766, 0.8052], ["Si", 0.1301, 0.2683, 0.0266], ["O", 0.3932, 0.0389, 0.0979], ["Si", 0.3919, 0.9384, 0.4649], ["O", 0.9839, 0.1059, 0.3612], ["O", 0.7865, 0.1433, 0.937], ["O", 0.1836, 0.0262, 0.1837], ["O", 0.4427, 0.7483, 0.6713], ["O", 0.3271, 0.5675, 0.0295], ["O", 0.5817, 0.5888, 0.1353], ["O", 0.0613, 0.8009, 0.839], ["O", 0.9536, 0.679, 0.3096], ["O", 0.5715, 0.5513, 0.365], ["O", 0.1541, 0.2488, 0.3222], ["O", 0.5996, 0.3115, 0.508], ["O", 0.0817, 0.8256, 0.6148], ["O", 0.0568, 0.4649, 0.3245], ["O", 0.0852, 0.6305, 0.4752], ["Zr", 0.2929, 0.0251, 0.8082], ["O", 0.1139, 0.928, 0.4422], ["O", 0.2469, 0.4146, 0.6062], ["Zr", 0.9734, 0.8281, 0.4369], ["O", 0.2993, 0.0468, 0.4403], ["O", 0.0085, 0.0061, 0.7513], ["O", 0.1672, 0.6483, 0.2691], ["O", 0.9528, 0.6058, 0.6704], ["O", 0.8624, 0.9932, 0.1166], ["O", 0.4146, 0.6132, 0.8328], ["O", 0.0783, 0.4176, 0.7333], ["O", 0.8973, 0.2118, 0.7685], ["O", 0.311, 0.8356, 0.4909], ["O", 0.5736, 0.1185, 0.3951], ["O", 0.8401, 0.7737, 0.5165], ["O", 0.4585, 0.5327, 0.6234], ["Si", 0.3907, 0.6338, 0.6982], ["Si", 0.1911, 0.8894, 0.5553], ["O", 0.2335, 0.9846, 0.9551], ["O", 0.2552, 0.4086, 0.2232], ["O", 0.9952, 0.1549, 0.576], ["O", 0.5302, 0.4542, 0.9551], ["Si", 0.3979, 0.5177, 0.922], ["O", 0.9063, 0.6814, 0.9362], ["Si", 0.0741, 0.596, 0.341], ["Si", 0.913, 0.1056, 0.477], ["Zr", 0.1256, 0.5551, 0.6292], ["Si", 0.8571, 0.5724, 0.9896], ["O", 0.3939, 0.6572, 0.2513], ["O", 0.7227, 0.5556, 0.9616], ["O", 0.4488, 0.9349, 0.7953], ["O", 0.7801, 0.4406, 0.3181], ["Si", 0.6325, 0.4961, 0.0412], ["O", 0.2617, 0.2206, 0.0506], ["O", 0.4134, 0.2297, 0.2136], ["Zr", 0.7522, 0.9413, 0.6167], ["Si", 0.393, 0.1734, 0.0899], ["O", 0.7835, 0.1693, 0.4658]]}, "run_times": ["r²SCAN and HSE06 on the channel in our DFT code, 2 runs (3 to 12 atoms): 8 to 30 s each on 16 vCPUs (AMD EPYC, Intel Xeon).", "melt, quench and vibrations of the glass with PET-MAD, 6 runs (111 atoms): 1,100 to 2,789 s each on 4 vCPUs (AMD EPYC, Intel Xeon).", "r²SCAN relaxation of the glass in our DFT code, 6 runs (111 atoms): 137 to 367 s each on 16 vCPUs (AMD EPYC, Intel Xeon).", "levels of the glass in our DFT code, once with HSE06 and twice with dielectric-dependent PBE0, 6 runs (111 atoms): 236 to 490 s each on 16 vCPUs (AMD EPYC, Intel Xeon).", "melt and quench of the film with PET-MAD, 16 runs (132 atoms): 725 to 1,643 s each on 4 vCPUs (AMD EPYC, Intel Xeon).", "relaxation of the sheet on the film with PET-MAD and D3, 16 runs (168 atoms): 582 to 965 s each on 4 vCPUs (AMD EPYC).", "r²SCAN+rVV10 relaxation of the stack in our DFT code, 16 runs (168 atoms): 53 to 144 s each on 16 vCPUs (AMD EPYC, Intel Xeon)."]}